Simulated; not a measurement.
{"formula": "LaAmBr4", "space_group": "C2/c", "property": "relaxed structure and formation energy", "method": {"name": "r²SCAN+rVV10", "program": "dft", "known_error": "On compounds of Pa to Cm in our tests, with or without rVV10, it missed over 50 measured formation enthalpies by 0.07 to 0.08 eV per atom and 147 volumes by 2.2% on average."}, "notes": ["DFT took every step of the relaxation. No distortion of lower symmetry was looked for, except any that an order of spins or orbitals brings, so the crystal may be unstable against one.", "The values with spin–orbit coupling rest on a further run, with no atom moved and the spins started along c. All the others leave it out. With Pa to Cm we haven't tested the coupling's effect on the formation energy against measurement, and it can differ much between functionals and between programs.", "The hull is built from a list of measured and predicted phases of these elements, in the same method. Most of those were relaxed by a learned potential and then loosely by DFT, which in a few left the potential's cell as it was.", "In our tests the cohesive energies of Th to Cm missed by up to 1 eV per atom.", "The density takes Am's mass number as 243.", "A label such as Br1 counts that element's sites, in the structure's order.", "Our list of phases has no other structure of this formula, so none was compared.", "Nearly all the compounds of Am from which the hull is built are copies of like elements' compounds, so a missing competing phase is likelier than usual.", "In our tests against measurement, r²SCAN bound trivalent americium too weakly, by about 0.8 eV for each Am atom, and tetravalent by 0.4. So it can make americium divalent where it really isn't.", "Americium has no stable isotope, so this crystal is radioactive.", "Its gap is called direct or indirect in the zone of the magnetic cell, which is twice as large as the crystal's primitive cell and folds its bands. r²SCAN puts the filled 5f levels of americium too high and the empty ones too low, so the real gap may be much wider than r²SCAN's, as it was by 1.5 to 2 eV in our tests of three dioxides.", "Its two gaps alone don't show whether spin–orbit coupling has inverted the bands.", "r²SCAN+rVV10 can choose the wrong magnetic order, or give one to a crystal that really has none."], "values": {"formation_energy_eV_per_atom": -2.086, "energy_above_hull_meV_per_atom": 0, "cohesive_energy_eV_per_atom": 4.22, "band_gap_eV": 0.42, "gap_is_direct": true, "least_direct_gap_eV": 0.42, "density_g_per_cm3": 6.29, "volume_Å3_per_atom": 30.86, "magnetic_order": "antiferromagnetic", "kind_of_order_is_decided_in_this_method": true, "net_moment_μB_per_formula_unit": 0.0, "formation_energy_with_spin_orbit_eV_per_atom": -2.041, "band_gap_with_spin_orbit_eV": 0.43, "dimensions_of_bonding": 3, "is_polar": false, "nearest_neighbours_Å": {"Am–Br": 3.09, "La–Br": 3.09}, "neighbours": {"La": "8 Br at 3.09 to 3.18 Å and 2 La at 3.54 Å [LaBr₈ square antiprism]", "Am": "8 Br at 3.09 to 3.19 Å", "Br1": "2 Am at 3.13 and 3.16 Å and 2 La at 3.16 and 3.18 Å", "Br2": "2 Am at 3.09 and 3.19 Å and 2 La at 3.09 and 3.11 Å"}, "lowest_mixture_of_other_formulas": [{"formula": "AmBr2", "space_group": "P4/n", "share_of_atoms": 0.5, "formation_energy_eV_per_atom": -2.084, "structure_is_by_analogy": true}, {"formula": "La2Br5", "space_group": "P2_1/m", "share_of_atoms": 0.389, "formation_energy_eV_per_atom": -2.213, "structure_is_from": "the Materials Project"}, {"formula": "LaBr", "space_group": "P6_3/mmc", "share_of_atoms": 0.111, "formation_energy_eV_per_atom": -1.605, "structure_is_by_analogy": true}], "energy_above_that_mixture_meV_per_atom": -5}, "structure": {"cell": {"a": 9.518, "b": 13.528, "c": 7.071, "beta": 125.57}, "sites": [["La", "4e", 0, 0.003, 0.25], ["Am", "4e", 0, 0.6341, 0.25], ["Br", "8f", 0.1224, 0.1812, 0.0854], ["Br", "8f", 0.1894, 0.4386, 0.2563]], "relaxed_in": "r²SCAN+rVV10", "before_relaxation": {"source": "a guess, made by putting other elements into another crystal's structure, with its cell estimated from like compounds, by learned potentials and a fit to DFT's volumes", "space_group": "C2/c", "cell": {"a": 9.551, "b": 13.634, "c": 7.041, "beta": 125.14}, "sites": [["La", "4e", 0, 0.0035, 0.25], ["Am", "4e", 0, 0.6341, 0.25], ["Br", "8f", 0.1241, 0.1775, 0.0832], ["Br", "8f", 0.1928, 0.4387, 0.2582]]}}, "notes_on_the_results": {"notes": ["Through its 8 Br, La shares faces with 2 La and 2 Am, edges with 3 Am, and corners with 4 Am. Through its 8 Br, Am shares faces with 2 La, edges with 3 La and 4 Am, and corners with 4 La.", "The formation energy is relative to double hcp La, double hcp Am (antiferromagnetic in r²SCAN+rVV10, unlike the real metal) and solid Br₂.", "The relaxed crystal is itself among the listed phases, one built by analogy with a form of LaEuI₄."]}, "run_times": {"relaxation_and_ground_state": ["r²SCAN+rVV10 single point (12 atoms, 36 k-points, spin-polarised): 2.8 min on 4 vCPUs (Intel Xeon).", "r²SCAN+rVV10 single point, 13 runs (spin-polarised): from 13 s (12 atoms, 4×4×4 k-mesh, light settings) to 6.0 min (24 atoms, 126 k-points) on 16 vCPUs, summing to 14 min.", "r²SCAN+rVV10 single point (24 atoms, 60 k-points, spin-polarised): 3.1 min on 32 vCPUs (Intel Xeon).", "r²SCAN+rVV10 relaxation (12 atoms, 120 k-points, spin-polarised, 5 steps): 2.1 min on 16 vCPUs (Intel Xeon).", "r²SCAN+rVV10 single point with band energies, 4 runs (24 atoms, spin-polarised): from 44 s (18 k-points, bands at 14 k-points) to 7.1 min (126 k-points, bands at 39 k-points) on 16 vCPUs, summing to 14 min.", "r²SCAN+rVV10+SOC single point with band energies, 2 runs (24 atoms, 18 k-points): 22 min (bands at 14 k-points) and 3.1 h (with a search for the band edges over many further k-points) on 16 vCPUs (Intel Xeon).", "Together these used 66 vCPU-hours."]}}